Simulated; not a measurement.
{"formula": "Ca5PtAu2", "space_group": "Pbam", "property": "Bader charges", "method": {"name": "r²SCAN, with Bader's analysis of the density", "program": "our DFT code", "known_error": "In our tests on over 100 crystals, our DFT code's and VASP's mean charges of an element differed by 0.01 e in the median, and by about 0.3 e at most, in perchlorates, where our DFT code's match a calculation with all the electrons."}, "notes": ["A Bader charge is not an oxidation state: in a salt it's usually smaller, and in an alloy it also counts how the atoms share the space.", "Our own script averages the atoms' charges, and gives any maximum of the density on a bond between two like atoms of a non-metal or metalloid to those atoms.", "Electrons between the atoms, as in an electride, count as an atom's unless the density has a maximum there.", "The values leave out spin–orbit coupling."], "structure": {"cell": {"a": 7.779, "b": 12.602, "c": 4.472}, "sites": [["Ca", "2a", 0, 0, 0], ["Ca", "4g", 0.1632, 0.2991, 0], ["Ca", "4h", 0.1734, 0.5897, 0.5], ["Pt", "2c", 0, 0.5, 0], ["Au", "4h", 0.0449, 0.8299, 0.5]], "relaxed_in": "r²SCAN", "starting_structure": "a calculated one from the Alexandria database"}, "values": {"mean_charges_e": {"Ca": 1.31, "Pt": -2.49, "Au": -2.04}, "mean_basin_volumes_Å3": {"Ca": 15.9, "Pt": 47.6, "Au": 46.0}}, "ground_state": {"method": "r²SCAN", "program": "our DFT code", "energy_above_hull_meV_per_atom": 24, "magnetic_order": "none"}, "run_times": {"this_property": ["Our DFT code, r²SCAN single point with Bader charges (16 atoms, 210 k-points): 19 s on 16 vCPUs (AMD EPYC)."]}}